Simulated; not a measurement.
{"formula": "Nb3Si2", "space_group": "P4/mbm", "property": "a calculation that gave no result", "of": {"calculation": "a search for hops corrected by DFT", "settings": {"ion": "Nb", "by": "interstitial", "directions": 3}}, "method": {"name": "a search for hops corrected by DFT, for the crystal as relaxed in r²SCAN", "program": "UPET 0.3.1, and the DFT code"}, "structure": {"cell": {"a": 6.732, "c": 3.502}, "sites": [["Nb", "2a", 0, 0, 0], ["Nb", "4h", 0.1718, 0.6718, 0.5], ["Si", "4g", 0.3729, 0.8729, 0]], "relaxed_in": "r²SCAN", "starting_structure": "a calculated one from the Materials Project"}, "ground_state": {"method": "r²SCAN", "program": "dft", "energy_above_hull_meV_per_atom": 16, "magnetic_order": "none"}, "notes_on_the_results": {"notes": ["No barrier is given for interstitial Nb in all three directions, since one candidate hop's saddle wasn't reached or wasn't sought, and the learned potential's rough energy halfway along it, 1.35 eV in this supercell, leaves open that this hop gives a lower path, once 0.20 eV is allowed for that energy's error. The search ran in the learned potential PET-MAD, in a supercell of 60 atoms that repeats every 9.5 Å, with the crystal's lattice held. The interstitial is neutral, since the crystal is a metal. As the potential relaxes it in this supercell, without DFT, the interstitial is a pair of Nb atoms 2.47 Å apart that share one Nb1 site. Energies are counted from the interstitial's lowest form, and the potential's values, in the same supercell, are in brackets. Those values, all of the potential's other figures below and the lengths of the hops come from structures that the potential relaxed and DFT didn't. The hops calculated in r²SCAN are one in which 4 atoms move together, by 2.55, 2.55, 1.23 and 1.23 Å, with its saddle at 0.93 eV (1.24); one in which 4 atoms move together, by 2.55, 2.54, 1.24 and 1.23 Å, at 0.93 eV (1.23). The potential's own energies, on structures that it relaxed and DFT didn't, give 1.23 eV in this supercell. Taken as they stand, DFT's give a path in all three directions at 0.93 eV. That figure is at best an upper limit, and doesn't count as a value. In the supercell the potential has 0.27 eV for the saddle that limits its own easiest path, and on the same structures, with no atom moved, a second potential, PET-OMat, has 0.15 eV."]}, "run_times": {"this_calculation": ["The learned potential PET-MAD, relaxations and nudged elastic bands for an interstitial's hops, then single points of the smaller cell in PET-OMat (61 atoms, at least 5 paths, minima and saddles relaxed again with 241 atoms): 2.0 h on 16 vCPUs (AMD EPYC).", "The learned potential PET-MAD, finite-difference Hessian to precondition DFT's steps, 3 runs (61 atoms): 50 to 62 s each on 4 vCPUs (AMD EPYC), summing to 2.9 min.", "r²SCAN single point, 11 runs (61 atoms, 54 k-points): 33 s to 2.5 min each on 16 vCPUs, summing to 15 min.", "Together these used 37 vCPU-hours."]}}